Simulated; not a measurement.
{"material": "3 layers of MoSe₂, stacked as AbA BcB AbA", "series": ["3 layers of MoSe₂: the stacking changes", "MoSe₂ in alternating (ABA) stacking: the number of layers changes"], "method": "Plane-wave PAW DFT in VASP, with static nuclei and a dipole correction, for a free-standing stack. It's relaxed in r²SCAN+rVV10 at 380 eV and 12×12 k-points, and again in each of rev-vdW-DF2, optB86b-vdW and LDA, on that method's own lattice. The lattice is the lone layer's. HSE06-D3(BJ) gives single points on the r²SCAN+rVV10 structures, at 350 eV and 9×9 k-points. Levels are generalised Kohn–Sham ones, on the mesh and the lines of symmetry, or for HSE06 on its mesh and at the main method's edges and valleys. Spin–orbit coupling is left out unless it's named, and starts with spin were tried in r²SCAN+rVV10. Each layer's type of structure is assumed, and it may never have been made in that form. The stacking is chosen, and keeps its threefold symmetry. It needn't be the lowest. The FFT grids are set by hand, so that compared runs share them, and VASP warns wherever one is under its accurate size.", "definitions": "A stacking's letters are its planes' sites from the bottom, with capitals for the anions and a space between layers. Two layers are parallel if the sites run the same way from the first plane of each to its second. The binding energy is against the layers alone on the same lattice, per area of one interface, and a spacing is between the facing planes of atoms. The potential's step is the electrostatic potential in the vacuum above less that below, and so is positive where the dipole points up. An electron's vacuum level is that much higher below than above. The polarisation is the dipole per area, which is ε₀ times the step. The moved electrons are those that cross the middle of a gap as the layers are put together.", "known_errors": ["Against measurements, r²SCAN+rVV10's mean absolute error, as a share of their mean, is 16% for the steps of BN's and four dichalcogenides' parallel stacks of 2 to 6 layers (chiefly Wang et al., arXiv:2108.07659, and Cao et al., arXiv:2407.20303; 14 values, mostly too low; 18% in changes between like cases, with 13 of 16 the right way; mark met); 0.3% for hexagonal layers' lattice constants, against their bulk crystals' (11 values, mostly too high; 2.2% in changes between like cases, with 53 of 53 the right way; mark met); 1.6% for the distances between layers' middles, against their bulk crystals' (13 values, mostly too high; 3.4% in changes between like cases, with 67 of 67 the right way; mark met). The marks are our own, and were set beforehand.", "r²SCAN+rVV10's steps are 10% off measured ones in bilayers and 20% in thicker stacks, for BN and dichalcogenides. It puts MoS₂'s above those of WS₂, MoSe₂ and WSe₂, where the one study of all four puts it lowest.", "The LDA has no long-range dispersion. Its binding energies in an early sample of bilayers differ from r²SCAN+rVV10's by 34% (144 cases, mostly below, and 50% at worst).", "Band edges and gaps weren't checked against measurements. These methods' gaps, HSE06's included, are usually under a free layer's quasiparticle gap."], "layers": [{"layer": "MoSe₂", "structure": "trigonal prismatic (H)", "r²SCAN+rVV10": {"own_lattice_constant_A": 3.302, "strain_percent": 0.0, "size_of_its_own_step_V": 0.0}}], "each_layer_against_the_one_below": ["parallel", "parallel"], "lattice_constant_A": {"r²SCAN+rVV10": 3.302, "rev-vdW-DF2": 3.294, "optB86b-vdW": 3.291, "LDA": 3.244}, "binding_energy_meV_per_A2": {"r²SCAN+rVV10": 21.55, "LDA": 12.98}, "spacings_from_the_bottom_A": {"r²SCAN+rVV10": [3.248, 3.248], "rev-vdW-DF2": [3.157, 3.157], "optB86b-vdW": [3.169, 3.169], "LDA": [3.04, 3.04]}, "potential's_step_mV": {"r²SCAN+rVV10": 0.0, "rev-vdW-DF2": 0.0, "optB86b-vdW": 0.0, "LDA": 0.0, "HSE06-D3(BJ)": 0.0}, "methods_agree_on_its_sign": "too small to tell", "polarisation_pC_per_m": {"r²SCAN+rVV10": 0.0, "rev-vdW-DF2": 0.0, "optB86b-vdW": 0.0, "LDA": 0.0, "HSE06-D3(BJ)": 0.0}, "rise_of_the_mean_potential_at_the_atoms_from_each_layer_to_the_next_mV": {"r²SCAN+rVV10": [-38.8, 38.8], "rev-vdW-DF2": [-40.4, 40.4], "rev-vdW-DF2 with spin–orbit coupling": [-40.6, 40.6], "optB86b-vdW": [-39.2, 39.2], "LDA": [-49.5, 49.5], "HSE06": [-37.3, 37.3]}, "electrons_moved_up_across_each_gap_1e12_per_cm2": {"r²SCAN+rVV10": [1.43, -1.43]}, "gap_eV": {"r²SCAN+rVV10": 1.203, "rev-vdW-DF2": 1.014, "rev-vdW-DF2 with spin–orbit coupling": 0.992, "optB86b-vdW": 1.039, "LDA": 0.931, "HSE06": 1.625}, "valence_and_conduction_edges_against_the_vacuum_above_eV": {"r²SCAN+rVV10": [-5.246, -4.043], "rev-vdW-DF2": [-5.233, -4.219], "rev-vdW-DF2 with spin–orbit coupling": [-5.217, -4.224], "optB86b-vdW": [-5.2, -4.161], "LDA": [-5.174, -4.243], "HSE06": [-5.45, -3.825]}, "their_places": {"r²SCAN+rVV10": ["Γ, with 19%, 61% and 19% on the layers from the bottom", "0.56 of the way from Γ to K, with 29%, 43% and 29% on the layers from the bottom"], "rev-vdW-DF2 with spin–orbit coupling": ["Γ, with 19%, 62% and 19% on the layers from the bottom", "0.56 of the way from Γ to K, with 29%, 42% and 29% on the layers from the bottom"], "HSE06": ["Γ, with 20%, 61% and 20% on the layers from the bottom", "0.56 of the way from Γ to K, with 28%, 43% and 28% on the layers from the bottom"]}, "r²SCAN+rVV10_structure": {"cell_A": [[2.8598, -1.6511, 0.0], [2.8598, 1.6511, 0.0], [0.0, 0.0, 31.0]], "fractional_positions": {"Se": "0.0000 0.0000 0.2345; 0.0000 0.0000 0.3417; 0.3333 0.3333 0.4464; 0.3333 0.3333 0.5536; 0.0000 0.0000 0.6583; 0.0000 0.0000 0.7655", "Mo": "0.3333 0.3333 0.2880; 0.6667 0.6667 0.5000; 0.3333 0.3333 0.7120"}}, "run_times": ["r²SCAN+rVV10 relaxation in VASP, 3 runs (3 atoms): 43 to 107 s each on 8 vCPUs (AMD EPYC).", "r²SCAN+rVV10 relaxation in VASP (9 atoms): 311 s on 16 vCPUs (AMD EPYC).", "r²SCAN+rVV10 single point and bands in VASP (9 atoms): 241 s on 16 vCPUs (AMD EPYC).", "rev-vdW-DF2 relaxation in VASP, 3 runs (3 to 9 atoms): 34 to 252 s each on 8 vCPUs (AMD EPYC).", "rev-vdW-DF2 single point and bands in VASP (9 atoms): 84 s on 16 vCPUs (AMD EPYC).", "rev-vdW-DF2 single point and bands with spin–orbit coupling in VASP (9 atoms): 374 s on 32 vCPUs (AMD EPYC).", "optB86b-vdW relaxation in VASP, 3 runs (3 to 9 atoms): 41 to 260 s each on 8 vCPUs (AMD EPYC, Intel Xeon).", "optB86b-vdW single point and bands in VASP (9 atoms): 174 s on 16 vCPUs (AMD EPYC).", "LDA relaxation in VASP, 3 runs (3 to 9 atoms): 23 to 442 s each on 8 vCPUs (AMD EPYC, Intel Xeon).", "LDA single point and bands in VASP (9 atoms): 79 s on 16 vCPUs (AMD EPYC).", "r²SCAN+rVV10 single points with spin in VASP (9 atoms): 697 s on 16 vCPUs (AMD EPYC).", "r²SCAN+rVV10 single points of the layers, together and alone, in VASP (9 atoms): 217 s on 16 vCPUs (AMD EPYC).", "HSE06-D3(BJ) single point in VASP (9 atoms): 1,785 s on 32 vCPUs (AMD EPYC)."]}